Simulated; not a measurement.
{"formula": "CrIr2Zn2", "space_group": "I4/mmm", "property": "Mössbauer parameters", "of": {"nucleus": "193Ir"}, "method": {"name": "r²SCAN", "program": "dft", "known_error": "These runs use the DFT code's usual PAW data, as the ground state did."}, "notes": ["The hyperfine field rests on the calculated magnetic order, leaves out its orbital and dipolar parts, which can be as large, and isn't given as a value. It has hardly been tested at this nucleus, and may be several times off.", "Spin–orbit coupling is left out, which can move the gradients at and beside Ir. In our tests it moved some heavy elements' by next to nothing, and Bi's in Bi₂Se₃ by over half.", "The gradients are those of the magnetic state, whose order, uneven filling of the orbitals or slight distortion can give a site a gradient or an asymmetry that the structure's symmetry forbids.", "The remaining notes are on the crystal's structure and ground state.", "r²SCAN puts the magnetic metals Cr, Fe and Co too low in energy beside many of their compounds, so one that has been made can seem unstable, most of all where that element is among its competing phases.", "r²SCAN can give a metal moments that are too large, or that the real one lacks, and can choose the wrong order."], "caution": "The crystal's structure or ground state is in some doubt; see the notes after the results.", "structure": {"cell": {"a": 2.964, "c": 15.418}, "sites": [["Cr", "2a", 0, 0, 0], ["Ir", "4e", 0, 0, 0.3999], ["Zn", "4e", 0, 0, 0.2011]], "relaxed_in": "r²SCAN", "starting_structure": "a calculated one from the Alexandria database"}, "values": {"sites": {"Ir": {"isomer_shift_mm_per_s": 0.02, "quadrupole_splitting_mm_per_s": -0.25, "Vzz_1e21_V_per_m2": -1.6, "asymmetry": 0.1, "Vzz_axis": "along c", "contact_hyperfine_field_T": null}}}, "ground_state": {"method": "r²SCAN", "program": "dft", "energy_above_hull_meV_per_atom": 46, "magnetic_order": "antiferromagnetic"}, "notes_on_the_results": {"notes": ["The parameters are for atoms at rest. Velocities are for the γ ray of 73 keV. The splitting has the sign of eQVzz, for the ground level's tabulated quadrupole moment Q of +751 mb (Stone, IAEA, INDC(NDS)-0833, 2021).", "At Ir the calculation gives a contact hyperfine field of size 5.7 T.", "By Löwdin's projections in the DFT code, Ir's d orbitals hold 8.22 electrons, and dxy + dx²−y² − (dxz + dyz)/2 − dz² is −0.12, with z along the axis of Vzz. These counts move charge from anions to cations, so they compare only between sites with like neighbours, and to about 0.03 electron. A positive imbalance makes Vzz more positive, but uneven p orbitals, which aren't counted, often outweigh it.", "The isomer shift is against Ir metal, from the density at the nucleus by a straight line that is fitted to the measured shifts of 7 sites. So few sites make the known error itself unsure, and five of them are complex ions, which we calculated in salts of our own choice.", "The remaining notes are on the crystal's structure and ground state.", "The crystal's relaxation moved far from the starting structure."]}, "run_times": {"this_property": ["r²SCAN single point with electric field gradients (10 atoms, 2,940 k-points, spin-polarised): 1.8 min on 16 vCPUs (Intel Xeon).", "r²SCAN single point with electric field gradients on a coarser k-mesh as a check (10 atoms, 1,350 k-points, spin-polarised): 46 s on 16 vCPUs (Intel Xeon).", "r²SCAN single point (10 atoms, 672 k-points, spin-polarised): 29 s on 16 vCPUs (AMD EPYC).", "Together these used 48 vCPU-minutes."]}}